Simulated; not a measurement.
{"property": "core-level binding energies and their shifts (XPS)", "surface": "bare β-Si₃N₄(0001)", "species": "W(NtBu)2(NMe2)2 (bis(tert-butylimido)bis(dimethylamido)tungsten), adsorbed whole. 3 of its N are each bonded to 1 Si of the surface; its W is bonded to 3 N of the surface.", "structure_from": "r²SCAN+rVV10 in our DFT code relaxed it, after a search with a learned potential. It's the lowest structure found in which the adsorbate stays whole, and its reactions, which may lead lower, weren't searched for. In that functional it lies at -5.75 eV from the clean slab and the free adsorbate.", "series": ["Core levels after adsorption of compounds of W on bare β-Si₃N₄(0001), changing the ligands", "Core levels after adsorption of W(NtBu)2(NMe2)2 on β-Si₃N₄(0001), changing how the surface is ended"], "slab": "The slab was cut from the bulk crystal, with five atomic planes. Its lowest layers are held at the bulk's places, and their cut bonds are capped with H. Its top was annealed with the learned potential PET-MAD-S 1.6, and r²SCAN+rVV10 then chose among several forms. Here its cell has 45 Si, 64 N, 48 H, W and 12 C in all, on 1.50 nm², which makes 0.67 of the added species per nm². This is the cleaved face, whose threefold Si and twofold N atoms have states in the gap. The crystal's own narrow channels run straight through the slab, to its held back. The clean face is metastable, as a rearranged form of a slab of 123 atoms lies about 1.5 eV lower in r²SCAN+rVV10.", "definition": "A binding energy is the energy that takes one electron out of that atom's core shell, with the other electrons relaxed and the nuclei held, as in the main line of an X-ray photoelectron spectrum (XPS). It counts from the clean face's vacuum level, with the substrate's own lines held where they are on the clean face, as spectra are aligned in practice. A measured spectrum counts from the sample's Fermi level, and so lies several eV lower, so it's the distances between the lines here, the substrate's included, that compare with one. A shift is this line less the other, so that a positive one is a higher binding energy. Its initial-state part is the change in the depth of the shell's Kohn–Sham level without a hole, and its final-state part is the rest, which is negative where the hole is better screened. Satellites, multiplets and vibrations are left out.", "method": "Plane-wave PAW DFT in VASP 6.6.1, in r²SCAN, HSE06 and PBEsol, all on that one structure, with a cutoff of 450 eV, real-space projectors, Gaussian smearing of 0.05 eV, the Γ point, and the Coulomb kernel cut off across the vacuum. The PAW files are Si_GW, N_GW, H, W_sv_GW and C. Each energy is the difference of two self-consistent total energies, with and without the hole (ΔSCF). The hole is spherical and has no spin, and the rest of the core is frozen. The runs have no spin. The electron leaves the slab. Our own classical correction turns the thin slab, with a hole in every cell, into a thick solid with one hole. It treats the hole as a charge in a layered dielectric (after Komsa and Pasquarello, Phys. Rev. Lett. 110, 095505, 2013), whose permittivity is the slab's own answer to a field in r²SCAN. With a hole the bands' fillings are held, with few or no empty bands, so VASP's warnings of too few bands and of their order are expected. The energy is minimised until a step gains under 3 meV, or for at most 16 steps (twice, if those still gain over 30), in PBEsol from the ground state's orbitals, and then in each other functional from the last one's. That aims at the state which grows out of the ground state, though where the hole pulls an empty level down, electrons can drift into it. Charges are Bader's, from critic2, and count the hole's own. They're only a rough guide to a shift, since a hole makes its atom's basin swell, and the border between two atoms of one element moves easily. So a species' gain of Bader electrons overstates what the hole draws from the slab, most of all where its atom is bonded to the surface. A bond here is a distance within about 0.4 Å of the sum of two covalent radii.", "scale": "The calculation gives only differences, so each functional is made to match one measured line of each element, which no shift depends on: W 4f7/2 at 31.4 eV from the Fermi level in tungsten (as given by the X-Ray Data Booklet), with HSE06 made to match r²SCAN on a smaller cell of it; N 1s at 405.52 eV in NH3 gas (as given by Jana and Herbert, 2023); C 1s at 290.84 eV in CH4 gas (as given by Wang and Chong, 2025); Si 2p3/2 at 107.1 eV in SiH4 gas (our estimate from the 107.3 eV that Ozaki et al., 2016 give for Si 2p, which we take for the doublet's centre).", "known_errors": "Our lab check was on OH, water and small molecules on oxides, half of them on TiO₂. r²SCAN missed 14 measured shifts between two lines of one element in one sample by 0.30 eV on average, or 11% of their mean size (HSE06 by 0.31 eV and PBEsol by 0.29 eV), and by 1.1 at most, and had the right sign in 14 of the 14 of 0.2 eV or more. It missed 4 distances between lines of unlike elements by 0.34 eV on average, or 0.16% (HSE06 by 0.26 eV and PBEsol by 0.53 eV), and by 0.5 at most. That met our own marks. It had no case like this one, with such a species on this sort of substrate, so these values' errors may be larger. A transition metal's own line in a compound is less sure: r²SCAN missed 6 measured shifts of Ti, Cr, Fe and Co between gases by 0.45 eV on average, or 18% (HSE06 by 0.30 eV). The scale of W is set in a metallic crystal, and carries over to other materials less well. On such scales r²SCAN's binding energies of gases were off from measurements by -0.1 to +0.1 eV for Sn, -1.2 to -0.3 eV for Ti, -1.1 to -0.3 eV for Cr, +0.3 to +0.4 eV for Fe and +0.2 to +0.9 eV for Co (at most 0.3%), and no other element was tested. A distance between such a line and another element's has that error too, and shifts between like compounds should be surer. On the molecules by which we chose the PAW files, r²SCAN's shifts differed on average from those of all-electron PySCF, whose whole core relaxes, by 0.07 eV for W (1%; 4 molecules; 0.03 eV in the final-state part alone), 0.04 eV for N (1%; 8 molecules; 0.02 eV in the final-state part alone), 0.05 eV for C (1%; 10 molecules; 0.03 eV in the final-state part alone) and 0.18 eV for Si (7%; 6 molecules; 0.11 eV in the final-state part alone). In tests on a few insulators and semiconductors, a line moved by 0.03 eV on average and 0.16 at most with the holes twice as far apart, at the same coverage (21 holes, in PBEsol); by 0.03 eV on average and 0.10 at most with a thicker slab (9 holes, in PBEsol); by 0.01 eV on average and 0.08 at most with a finer k-mesh (15 holes, in PBEsol); by 0.03 eV on average and 0.13 at most with a cutoff of 600 eV and exact projectors (9 holes, in r²SCAN). Between our thin slabs of one compound, the distance of the substrate's own lines from each other varies by up to about 0.4 eV (0.7 in SrTiO₃). No shift of a surface species from a free molecule was checked against measurements, and such a one also has the error of the face's vacuum level. The lines are for this coverage, and include the field of the species in the other cells. In three PBEsol tests outside metals, a quarter of the coverage moved a line by 0.14 to 0.37 eV, or 14 to 27% of the species' change to the vacuum level. A line also depends on its structure: bonds 0.02 Å shorter moved one molecule's Hf 4f by 0.22 eV.", "doubts_on_the_structure": ["It counts as whole, but has 1 W–N bond stretched by over 18%, and so has gone part of the way to a reaction."], "substrate": {"about": "Its own lines are of a hole on one atom near the clean slab's middle, which is only 3 Å under its outermost atoms, moved by their initial-state shifts to the mean of that element's atoms there.", "binding_energy_eV": {"Si 2p3/2": {"r²SCAN": 106.81, "HSE06": 106.81, "PBEsol": 106.73}, "N 1s": {"r²SCAN": 402.64, "HSE06": 402.66, "PBEsol": 402.81}}, "standard_deviation_of_those_atoms'_levels_in_r²SCAN_eV": {"Si": 0.15, "N": 0.25}, "electronic_permittivity_in_the_slab's_middle_in_r²SCAN": 4.3, "change_of_the_vacuum_level_from_the_clean_face's_in_r²SCAN_eV": -1.7}, "lines": [{"line": "W 4f7/2", "atom": "W1", "which_is": "W in W(NtBu)2(NMe2)2, bonded to 4 N, and to 3 N of the surface", "atoms_like_it_with_itself": 1, "bond_lengths_ang": {"N": [1.77, 2.02, 2.32, 2.41], "surface N": [2.34, 2.39, 2.43]}, "height_over_the_clean_face's_outermost_heavy_atom_ang": 1.1, "doubt": "Its energy was slow to settle, probably as electrons drifted into a level that the hole pulls down. So every functional's value may include some or all of that transfer, and a measured line may be split, or lie higher. ", "binding_energy_eV": {"r²SCAN": 40.05, "HSE06": 40.34, "PBEsol": 39.71}, "shifts": [{"from": "free W(NtBu)2(NMe2)2's W bonded to 4 N", "eV": {"r²SCAN": 1.91, "HSE06": 2.02, "PBEsol": 1.84}, "initial-state_part_in_r²SCAN_eV": 3.44, "final-state_part_in_r²SCAN_eV": -1.53}], "in_r²SCAN": {"bader_charge_without_and_with_the_hole_e": [2.47, 2.13], "species'_gain_of_bader_electrons_with_the_hole": 0.52, "correction_for_the_hole's_images_already_included_eV": 2.2}}, {"line": "N 1s", "atom": "N2", "which_is": "N in W(NtBu)2(NMe2)2, bonded to 2 C and W, and to Si of the surface", "atoms_like_it_with_itself": 2, "bond_lengths_ang": {"C": [1.48, 1.48], "W": [2.41], "surface Si": [1.79]}, "height_over_the_clean_face's_outermost_heavy_atom_ang": 1.3, "binding_energy_eV": {"r²SCAN": 404.78, "HSE06": 404.87, "PBEsol": 404.95}, "shifts": [{"from": "the substrate's own line", "eV": {"r²SCAN": 2.14, "HSE06": 2.21, "PBEsol": 2.14}, "initial-state_part_in_r²SCAN_eV": 2.3, "final-state_part_in_r²SCAN_eV": -0.16}, {"from": "free W(NtBu)2(NMe2)2's N bonded to 2 C and W", "eV": {"r²SCAN": 1.46, "HSE06": 1.49, "PBEsol": 1.45}, "initial-state_part_in_r²SCAN_eV": 2.56, "final-state_part_in_r²SCAN_eV": -1.1}], "in_r²SCAN": {"bader_charge_without_and_with_the_hole_e": [-1.43, -1.31], "species'_gain_of_bader_electrons_with_the_hole": 0.24, "range_of_the_like_atoms'_initial-state_shifts_from_this_one_eV": [0.0, 0.29], "correction_for_the_hole's_images_already_included_eV": 2.18}}, {"line": "C 1s", "atom": "C3", "which_is": "C in W(NtBu)2(NMe2)2, bonded to 3 H and N", "atoms_like_it_with_itself": 4, "bond_lengths_ang": {"H": [1.08, 1.09, 1.09], "N": [1.49]}, "height_over_the_clean_face's_outermost_heavy_atom_ang": 1.7, "binding_energy_eV": {"r²SCAN": 291.04, "HSE06": 291.06, "PBEsol": 290.99}, "shifts": [{"from": "free W(NtBu)2(NMe2)2's C bonded to 3 H and N", "eV": {"r²SCAN": 0.17, "HSE06": 0.17, "PBEsol": 0.15}, "initial-state_part_in_r²SCAN_eV": 1.32, "final-state_part_in_r²SCAN_eV": -1.15}], "in_r²SCAN": {"bader_charge_without_and_with_the_hole_e": [0.32, -0.78], "species'_gain_of_bader_electrons_with_the_hole": 0.16, "range_of_the_like_atoms'_initial-state_shifts_from_this_one_eV": [-0.19, 0.41], "correction_for_the_hole's_images_already_included_eV": 2.21}}, {"line": "N 1s", "atom": "N4", "which_is": "N in W(NtBu)2(NMe2)2, bonded to C and W, and to Si of the surface", "atoms_like_it_with_itself": 1, "bond_lengths_ang": {"C": [1.5], "W": [2.02], "surface Si": [1.73]}, "height_over_the_clean_face's_outermost_heavy_atom_ang": 1.4, "doubt": "Its energy was slow to settle, probably as electrons drifted into a level that the hole pulls down. So every functional's value may include some or all of that transfer, and a measured line may be split, or lie higher. ", "binding_energy_eV": {"r²SCAN": 402.76, "HSE06": 402.85, "PBEsol": 402.98}, "shifts": [{"from": "the substrate's own line", "eV": {"r²SCAN": 0.13, "HSE06": 0.19, "PBEsol": 0.17}, "initial-state_part_in_r²SCAN_eV": 0.81, "final-state_part_in_r²SCAN_eV": -0.68}, {"from": "free W(NtBu)2(NMe2)2's N bonded to C and W", "eV": {"r²SCAN": 0.71, "HSE06": 0.72, "PBEsol": 0.71}, "initial-state_part_in_r²SCAN_eV": 1.74, "final-state_part_in_r²SCAN_eV": -1.03}], "in_r²SCAN": {"bader_charge_without_and_with_the_hole_e": [-1.51, -1.34], "species'_gain_of_bader_electrons_with_the_hole": 0.32, "correction_for_the_hole's_images_already_included_eV": 2.19}}, {"line": "N 1s", "atom": "N5", "which_is": "N in W(NtBu)2(NMe2)2, bonded to C and W", "atoms_like_it_with_itself": 1, "bond_lengths_ang": {"C": [1.48], "W": [1.77]}, "height_over_the_clean_face's_outermost_heavy_atom_ang": 2.9, "doubt": "Its energy was slow to settle, probably as electrons drifted into a level that the hole pulls down. So every functional's value may include some or all of that transfer, and a measured line may be split, or lie higher. ", "binding_energy_eV": {"r²SCAN": 403.28, "HSE06": 403.42, "PBEsol": 403.47}, "shifts": [{"from": "the substrate's own line", "eV": {"r²SCAN": 0.64, "HSE06": 0.77, "PBEsol": 0.65}, "initial-state_part_in_r²SCAN_eV": 1.68, "final-state_part_in_r²SCAN_eV": -1.04}, {"from": "free W(NtBu)2(NMe2)2's N bonded to C and W", "eV": {"r²SCAN": 1.22, "HSE06": 1.29, "PBEsol": 1.19}, "initial-state_part_in_r²SCAN_eV": 2.62, "final-state_part_in_r²SCAN_eV": -1.4}], "in_r²SCAN": {"bader_charge_without_and_with_the_hole_e": [-1.05, -1.04], "species'_gain_of_bader_electrons_with_the_hole": 0.43, "correction_for_the_hole's_images_already_included_eV": 2.2}}, {"line": "C 1s", "atom": "C6", "which_is": "C in W(NtBu)2(NMe2)2, bonded to N and 3 C", "atoms_like_it_with_itself": 1, "bond_lengths_ang": {"N": [1.5], "C": [1.53, 1.53, 1.53]}, "height_over_the_clean_face's_outermost_heavy_atom_ang": 2.6, "binding_energy_eV": {"r²SCAN": 291.45, "HSE06": 291.52, "PBEsol": 291.54}, "shifts": [{"from": "free W(NtBu)2(NMe2)2's C bonded to N and 3 C", "eV": {"r²SCAN": 0.46, "HSE06": 0.43, "PBEsol": 0.43}, "initial-state_part_in_r²SCAN_eV": 1.44, "final-state_part_in_r²SCAN_eV": -0.98}], "in_r²SCAN": {"bader_charge_without_and_with_the_hole_e": [0.38, -0.68], "species'_gain_of_bader_electrons_with_the_hole": 0.22, "correction_for_the_hole's_images_already_included_eV": 2.31}}, {"line": "C 1s", "atom": "C7", "which_is": "C in W(NtBu)2(NMe2)2, bonded to N and 3 C", "atoms_like_it_with_itself": 1, "bond_lengths_ang": {"N": [1.48], "C": [1.54, 1.54, 1.57]}, "height_over_the_clean_face's_outermost_heavy_atom_ang": 4.3, "binding_energy_eV": {"r²SCAN": 292.48, "HSE06": 292.6, "PBEsol": 292.54}, "shifts": [{"from": "free W(NtBu)2(NMe2)2's C bonded to N and 3 C", "eV": {"r²SCAN": 1.49, "HSE06": 1.52, "PBEsol": 1.44}, "initial-state_part_in_r²SCAN_eV": 2.53, "final-state_part_in_r²SCAN_eV": -1.04}], "in_r²SCAN": {"bader_charge_without_and_with_the_hole_e": [0.38, -0.63], "species'_gain_of_bader_electrons_with_the_hole": 0.29, "correction_for_the_hole's_images_already_included_eV": 2.46}}, {"line": "C 1s", "atom": "C8", "which_is": "C in W(NtBu)2(NMe2)2, bonded to 3 H and C", "atoms_like_it_with_itself": 3, "bond_lengths_ang": {"H": [1.08, 1.09, 1.09], "C": [1.53]}, "height_over_the_clean_face's_outermost_heavy_atom_ang": 3.0, "binding_energy_eV": {"r²SCAN": 290.06, "HSE06": 290.07, "PBEsol": 290.07}, "shifts": [{"from": "free W(NtBu)2(NMe2)2's C bonded to 3 H and C", "eV": {"r²SCAN": 0.2, "HSE06": 0.17, "PBEsol": 0.17}, "initial-state_part_in_r²SCAN_eV": 1.11, "final-state_part_in_r²SCAN_eV": -0.91}], "in_r²SCAN": {"bader_charge_without_and_with_the_hole_e": [0.05, -1.1], "species'_gain_of_bader_electrons_with_the_hole": 0.18, "range_of_the_like_atoms'_initial-state_shifts_from_this_one_eV": [-0.25, 0.16], "correction_for_the_hole's_images_already_included_eV": 2.36}}, {"line": "C 1s", "atom": "C9", "which_is": "C in W(NtBu)2(NMe2)2, bonded to 3 H and C", "atoms_like_it_with_itself": 3, "bond_lengths_ang": {"H": [1.09, 1.09, 1.09], "C": [1.54]}, "height_over_the_clean_face's_outermost_heavy_atom_ang": 4.6, "binding_energy_eV": {"r²SCAN": 290.98, "HSE06": 291.03, "PBEsol": 290.99}, "shifts": [{"from": "free W(NtBu)2(NMe2)2's C bonded to 3 H and C", "eV": {"r²SCAN": 1.14, "HSE06": 1.15, "PBEsol": 1.1}, "initial-state_part_in_r²SCAN_eV": 2.06, "final-state_part_in_r²SCAN_eV": -0.92}], "in_r²SCAN": {"bader_charge_without_and_with_the_hole_e": [0.01, -1.1], "species'_gain_of_bader_electrons_with_the_hole": 0.23, "range_of_the_like_atoms'_initial-state_shifts_from_this_one_eV": [-0.07, 0.02], "correction_for_the_hole's_images_already_included_eV": 2.51}}, {"line": "Si 2p3/2", "atom": "Si10", "which_is": "surface Si bonded to 3 N, and to N of the species", "atoms_like_it_with_itself": 3, "bond_lengths_ang": {"N": [1.67, 1.72, 1.79], "species N": [1.79]}, "height_over_the_clean_face's_outermost_heavy_atom_ang": -0.3, "binding_energy_eV": {"r²SCAN": 106.95, "HSE06": 106.99, "PBEsol": 106.86}, "shifts": [{"from": "the substrate's own line", "eV": {"r²SCAN": 0.14, "HSE06": 0.18, "PBEsol": 0.14}, "initial-state_part_in_r²SCAN_eV": 0.24, "final-state_part_in_r²SCAN_eV": -0.1}], "in_r²SCAN": {"bader_charge_without_and_with_the_hole_e": [3.05, 2.97], "range_of_the_like_atoms'_initial-state_shifts_from_this_one_eV": [-0.13, 0.16], "correction_for_the_hole's_images_already_included_eV": 2.06}}, {"line": "N 1s", "atom": "N11", "which_is": "surface N bonded to 2 Si, and to W of the species", "atoms_like_it_with_itself": 3, "bond_lengths_ang": {"Si": [1.67, 1.73], "species W": [2.39]}, "height_over_the_clean_face's_outermost_heavy_atom_ang": -0.2, "binding_energy_eV": {"r²SCAN": 401.84, "HSE06": 401.89, "PBEsol": 402.07}, "shifts": [{"from": "the substrate's own line", "eV": {"r²SCAN": -0.8, "HSE06": -0.77, "PBEsol": -0.74}, "initial-state_part_in_r²SCAN_eV": -0.34, "final-state_part_in_r²SCAN_eV": -0.46}], "in_r²SCAN": {"bader_charge_without_and_with_the_hole_e": [-2.11, -1.63], "range_of_the_like_atoms'_initial-state_shifts_from_this_one_eV": [-0.21, 0.06], "correction_for_the_hole's_images_already_included_eV": 2.08}}], "agreement_of_the_functionals": {"shifts_whose_sign_they_agree_on": 14, "shifts_whose_sign_they_disagree_on": 0, "their_mean_span": "0.06 eV, or 7% of the shifts' mean size"}, "clean_face's_top_atoms'_binding_energies_in_r²SCAN_eV": ["N bonded to 3 Si, 0.0 Å deep: 404.16", "Si bonded to 3 N, 0.5 Å deep: 107.24", "N bonded to 2 Si, 0.2 Å deep: 401.74", "Si bonded to 4 N, 1.6 Å deep: 106.64", "N bonded to 3 Si, 1.7 Å deep: 402.12", "N bonded to 3 Si, 1.7 Å deep: 402.98"], "structure": {"about": "In Å, with z along the outward normal. The atoms with lines are numbered, and the rest of the species and the slab's nearest atoms follow.", "cell_ang": [[13.158, 0.0, 0.0], [-6.579, 11.395, 0.0], [0.0, 0.0, 24.0]], "atoms": ["W1 0.00 0.00 0.00", "N2 0.24 -2.39 0.17", "C3 -2.16 2.30 0.55", "N4 1.52 1.32 0.24", "N5 -0.19 -0.23 1.75", "C6 2.34 1.59 1.46", "C7 -0.47 -0.39 3.20", "C8 3.00 0.28 1.91", "C9 -1.33 -1.64 3.47", "Si10 1.09 -2.46 -1.40", "N11 1.74 -0.92 -1.36", "C 3.52 2.57 1.32", "C 1.43 2.27 2.48", "H 3.70 -0.03 1.13", "H 2.27 -0.50 2.05", "H 3.55 0.43 2.84", "H 3.20 3.57 1.03", "H 3.95 2.66 2.32", "H 4.28 2.21 0.64", "H 0.50 1.75 2.61", "H 1.20 3.28 2.11", "H 1.92 2.38 3.45", "C -1.21 0.85 3.82", "C 0.81 -0.59 4.03", "H -0.60 1.30 4.59", "H -1.44 1.62 3.09", "H -2.15 0.53 4.28", "H 1.38 -1.47 3.74", "H 1.46 0.27 3.99", "H 0.49 -0.72 5.07", "H -2.30 -1.61 2.97", "H -1.52 -1.68 4.55", "H -0.82 -2.56 3.20", "C -2.98 0.14 1.18", "N -2.15 0.85 0.18", "H -4.01 0.50 1.12", "H -2.98 -0.93 0.98", "H -2.61 0.33 2.17", "H -2.04 2.94 -0.30", "H -1.35 2.49 1.25", "H -3.12 2.53 1.02", "C 1.25 -2.72 1.20", "C -1.00 -3.13 0.49", "H 2.19 -2.20 1.01", "H 1.43 -3.80 1.21", "H 0.87 -2.42 2.17", "H -1.57 -3.39 -0.38", "H -1.61 -2.52 1.15", "H -0.74 -4.06 1.00", "N 0.18 -2.62 -2.85", "Si 2.55 -0.24 -2.73", "Si 1.41 2.10 -1.30", "N 2.18 -3.87 -1.21", "Si -2.66 0.17 -1.41", "N 4.61 2.39 -1.41", "N -0.24 1.82 -1.45", "N -1.62 -1.15 -1.40", "N -2.23 -3.80 -2.71", "N -4.43 -0.09 -1.22", "N 2.11 3.75 -1.18", "N -2.19 3.69 -2.73", "N -0.25 -5.33 -1.37", "Si -1.49 -2.21 -2.76", "N -4.48 2.73 -1.37", "Si -1.19 2.25 -2.80", "Si 3.77 3.73 -1.65", "N 2.04 1.42 -2.80", "Si 1.33 -5.31 -1.64", "Si 1.12 -2.48 -4.29", "N 2.10 -1.05 -4.25", "N 4.29 -0.10 -2.72", "Si -1.21 -5.22 -2.75", "N -2.40 1.02 -2.88"]}, "run_times": ["the ground state of a slab in VASP, in PBEsol and then r²SCAN and then HSE06, with its answer to a field (170 atoms): 1,920 s on 16 vCPUs (AMD EPYC).", "a core hole of a slab in VASP, in PBEsol and then r²SCAN and then HSE06, 11 runs (170 atoms): 991 to 1,399 s each on 16 vCPUs (AMD EPYC, Intel Xeon)."]}